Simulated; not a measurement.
{"formula": "SbO(AsO4)", "space_group": "C2/c", "property": "electronic permittivity and Born charges", "method": {"name": "HSE06 perturbation theory, with the ions held, on the structure from r²SCAN", "program": "dft", "known_error": "In our tests of HSE06 on 19 crystals without moments, the electronic permittivity was typically 2% from the measured one, and at worst 35% too low."}, "notes": ["The indices and the reflectance, at normal incidence, hold well below the gap and above the vibrations, and the polarisability is by Clausius and Mossotti's relation. A single permittivity is a mean over directions, and the single index and the reflectance follow from the mean electronic permittivity. The principal indices are listed lowest first, and the birefringence is their spread.", "Tensors have x along a and y in the plane of a and b, and a Born tensor is that of the atom at its site's listed position, with a row for each direction of the field. An element's sites are numbered in the structure's order.", "The structure's stability wasn't tested in HSE06.", "The values leave out spin–orbit coupling.", "The remaining notes are on the crystal's structure and ground state.", "The gap in r²SCAN is typically 20 to 30% too narrow, by our tests."], "caution": "Some of these results are doubtful; see the notes after them.", "structure": {"cell": {"a": 6.75, "b": 8.569, "c": 7.14, "beta": 114.5}, "sites": [["Sb", "4a", 0, 0, 0], ["As", "4e", 0, 0.3209, 0.25], ["O", "4e", 0, 0.9178, 0.25], ["O", "8f", 0.1112, 0.2089, 0.1239], ["O", "8f", 0.1908, 0.4342, 0.4252]], "relaxed_in": "r²SCAN", "starting_structure": "a calculated one from the Open Quantum Materials Database"}, "values": {"electronic_permittivity": 3.2, "refractive_index": 1.79, "principal_refractive_indices": [1.748, 1.781, 1.834], "birefringence": 0.086, "reflectance_below_the_gap": 0.08, "electronic_polarisability_Å3_per_formula_unit": 9.48, "electronic_permittivity_tensor": [[3.07, 0, 0.07], [0, 3.17, 0], [0.07, 0, 3.35]], "born_charges_e": [{"site": "Sb", "mean": 5.12, "tensor": [[4.91, -0.9, -0.6], [-1.21, 4.92, 0.63], [0.61, -0.02, 5.53]]}, {"site": "As", "mean": 3.76, "tensor": [[3.54, 0, 1.23], [0, 4.01, 0], [-0.21, 0, 3.72]]}, {"site": "O1", "mean": -1.82, "tensor": [[-1.53, 0, 0.74], [0, -1.24, 0], [0.57, 0, -2.68]]}, {"site": "O2", "mean": -1.69, "tensor": [[-1.21, 0.3, 0.17], [0.38, -2.27, -0.74], [0.3, -0.73, -1.59]]}, {"site": "O3", "mean": -1.84, "tensor": [[-2.26, -0.76, -0.86], [-0.78, -1.57, -0.54], [-0.79, -0.48, -1.7]]}]}, "ground_state": {"method": "r²SCAN", "program": "dft", "energy_above_hull_meV_per_atom": 9, "magnetic_order": "none"}, "notes_on_the_results": {"notes": ["Those differ slightly, which adds to the error of any difference between the runs, and can by itself fail a check.", "The field's k-mesh was a little too coarse. So HSE06's response is corrected by two thirds of the change that r²SCAN shows from that mesh to a converged one, since HSE06's electronic permittivity changed by about that share in our tests. Uncorrected, the mean electronic permittivity is 3.18.", "The remaining notes are on the crystal's structure and ground state.", "The crystal lies 9 meV per atom above another structure of this formula, one from the Materials Project in space group P2_12_12_1."]}, "run_times": {"this_property": ["HSE06 single point (14 atoms, 24 k-points): 10 s on 16 vCPUs (AMD EPYC).", "HSE06 DFPT permittivity and Born charges with their ground state (14 atoms, 24 k-points): 5.8 min on 16 vCPUs (AMD EPYC).", "r²SCAN DFPT permittivity and Born charges with their ground state (14 atoms, 24 k-points): 46 s on 16 vCPUs (Intel Xeon).", "r²SCAN DFPT permittivity and Born charges with their ground state (14 atoms, 100 k-points, further k-points of its own for the field's response): 14 s on 16 vCPUs (AMD EPYC).", "Together these used 1.8 vCPU-hours."]}}